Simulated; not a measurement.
{"series": "interstitial H beside site 64 in a stack of Al₂O₃ on GaN(0001), and in stacks of the same bonding, by the channel's share of Al", "what_changes": "the channel's share of Al", "about": "These values are gathered from the members' own records, and the series may have further members that aren't given here. A pair of members is compared in the methods that have both. The methods disagree on it if two put it in opposite orders, each by more than any stated margin, and it's otherwise too close to tell if one is within that margin. Signs are counted likewise. A percentage is null where the mean size is within the margin. Agreement between methods doesn't show that they're right.", "quantities": [{"quantity": "the formation energy of charge −1, in eV, with atoms exchanged with their elements and the Fermi level at the valence edge that each member names", "methods_and_checks": [{"for": ["0%: interstitial H, 4.9 Å into the GaN from interface 2, the N face, (000-1), of GaN under Al₂O₃ (started beside N64), from the valence edge of GaN"], "about": "Plane-wave PAW DFT, with waves that fade out about a cutoff of 510 eV and end at 561, the one k-point (¼, ¼, ¼) and 0.01 eV of Gaussian smearing. The meta-GGA r²SCAN and the screened hybrid HSE06 each relaxed all the atoms, at a fixed lattice. Each cell is a periodic stack of 200 to 350 atoms or so, and a charge's images are corrected for in a model of layered dielectrics. Each charge has the lowest form that a search found near that site with the charge kept at the defect. Where a level lies outside the stack's gap, one of its charges is only metastable, and may lie several eV over a form that gives its carrier to the bands. A layer's band edges are calculated apart, in the same functional on a k-mesh, and lined up by the potential at its inner atoms. They are the bulk material's, and lack a thin layer's confinement, though a monolayer's are those of the lone sheet. A crystal's have r²SCAN's shift from spin–orbit coupling, which nothing else has, and a glass's lie in the tails of its bands. Against 10 measured levels of dangling bonds at Si and SiC under SiO₂, HSE06 was 0.58 eV off on average (28% of the gap). That failed our check, as it did no better between like cases than predicting no change. On Si its +1/0 levels were on average 0.31 eV too low (28%), and its 0/−1 levels 0.13 eV too high (12%). On SiC those of a C adatom over a second-layer C, which may not be the measured centre, were 2.01 eV too high (62%). On the hollow site, which was tried afterwards, its +1/0 level was 0.43 eV too low (13%), and its 0/−1 level 0.92 eV too high (28%). Against 46 measured levels of main-group defects in bulk crystals, placed in the middle of such stacks' channels, HSE06 gave a value for 43, and was 0.13 eV off on average (7% of the gap). That missed our marks, but beat predicting no change between like cases. Against 24 measured levels of transition metals placed likewise, HSE06 was 0.18 eV off on average (13% of the gap). That passed our check. Against 9 measured levels in insulators, which are less surely assigned, HSE06 gave a value for 7, and was 0.54 eV off on average (8% of the insulator's calculated gap), mostly too low. That missed our marks, but beat predicting no change between like cases. Against 36 measured valence offsets at insulators, HSE06 was 0.73 eV off on average (36% of their size), mostly too low. That missed our marks, but beat predicting no change between like cases. HSE06's isotropic hyperfine couplings were a median of 22% from 9 measured ones. That missed our marks, but beat predicting no change between like cases. On Al₂O₃ on GaN(0001): The disorder of so small a cell leaves a built-in field of about 0.9 V/nm in the film, in HSE06, which shifts its levels with depth. The Al₂O₃ has partly ordered, following the crystal, with its O in five planes, so it is no true glass, though its band edges are taken as the glass's."}, {"for": ["25%: interstitial H, 4.8 Å into the Al₀.₂₅Ga₀.₇₅N from interface 2, the N face, (000-1), of Al₀.₂₅Ga₀.₇₅N under Al₂O₃ (started beside N64), from the valence edge of Al₀.₂₅Ga₀.₇₅N"], "about": "Plane-wave PAW DFT, with waves that fade out about a cutoff of 510 eV and end at 561, the one k-point (¼, ¼, ¼) and 0.01 eV of Gaussian smearing. The meta-GGA r²SCAN and the screened hybrid HSE06 each relaxed all the atoms, at a fixed lattice. Each cell is a periodic stack of 200 to 350 atoms or so, and a charge's images are corrected for in a model of layered dielectrics. Each charge has the lowest form that a search found near that site with the charge kept at the defect. Where a level lies outside the stack's gap, one of its charges is only metastable, and may lie several eV over a form that gives its carrier to the bands. A layer's band edges are calculated apart, in the same functional on a k-mesh, and lined up by the potential at its inner atoms. They are the bulk material's, and lack a thin layer's confinement, though a monolayer's are those of the lone sheet. A crystal's have r²SCAN's shift from spin–orbit coupling, which nothing else has, and a glass's lie in the tails of its bands. Against 10 measured levels of dangling bonds at Si and SiC under SiO₂, HSE06 was 0.58 eV off on average (28% of the gap). That failed our check, as it did no better between like cases than predicting no change. On Si its +1/0 levels were on average 0.31 eV too low (28%), and its 0/−1 levels 0.13 eV too high (12%). On SiC those of a C adatom over a second-layer C, which may not be the measured centre, were 2.01 eV too high (62%). On the hollow site, which was tried afterwards, its +1/0 level was 0.43 eV too low (13%), and its 0/−1 level 0.92 eV too high (28%). Against 46 measured levels of main-group defects in bulk crystals, placed in the middle of such stacks' channels, HSE06 gave a value for 43, and was 0.13 eV off on average (7% of the gap). That missed our marks, but beat predicting no change between like cases. Against 24 measured levels of transition metals placed likewise, HSE06 was 0.18 eV off on average (13% of the gap). That passed our check. Against 9 measured levels in insulators, which are less surely assigned, HSE06 gave a value for 7, and was 0.54 eV off on average (8% of the insulator's calculated gap), mostly too low. That missed our marks, but beat predicting no change between like cases. Against 36 measured valence offsets at insulators, HSE06 was 0.73 eV off on average (36% of their size), mostly too low. That missed our marks, but beat predicting no change between like cases. HSE06's isotropic hyperfine couplings were a median of 22% from 9 measured ones. That missed our marks, but beat predicting no change between like cases. On Al₂O₃ on Al₀.₂₅Ga₀.₇₅N(0001): The disorder of so small a cell leaves a built-in field of about 0.6 V/nm in the film, in HSE06, which shifts its levels with depth. The Al₂O₃ has partly ordered, following the crystal, with its O in five planes, so it is no true glass, though its band edges are taken as the glass's."}], "members": [{"member": "0%: interstitial H, 4.9 Å into the GaN from interface 2, the N face, (000-1), of GaN under Al₂O₃ (started beside N64), from the valence edge of GaN", "HSE06": 4.94, "HISS": 5.46, "r²SCAN": 4.31}, {"member": "25%: interstitial H, 4.8 Å into the Al₀.₂₅Ga₀.₇₅N from interface 2, the N face, (000-1), of Al₀.₂₅Ga₀.₇₅N under Al₂O₃ (started beside N64), from the valence edge of Al₀.₂₅Ga₀.₇₅N", "HSE06": 5.04, "HISS": 5.59, "r²SCAN": 4.44}], "agreement": {"margin": 0.05, "all methods": {"on_each_member's_sign": {"agree": 2, "disagree": 0}, "on_each_pair's_order": {"agree": 1, "disagree": 0}}, "HISS against HSE06": {"on_each_member's_sign": {"agree": 2, "disagree": 0}, "on_each_pair's_order": {"agree": 1, "disagree": 0}, "mean_difference": 0.535, "mean_absolute_difference_as_percent_of_the_mean_size": 10.7, "mean_absolute_difference_in_changes_between_members_as_percent_of_their_mean_size": 30.0}, "r²SCAN against HSE06": {"on_each_member's_sign": {"agree": 2, "disagree": 0}, "on_each_pair's_order": {"agree": 1, "disagree": 0}, "mean_difference": -0.615, "mean_absolute_difference_as_percent_of_the_mean_size": 12.3, "mean_absolute_difference_in_changes_between_members_as_percent_of_their_mean_size": 30.0}}}, {"quantity": "the formation energy of charge 0, in eV, with atoms exchanged with their elements", "methods_and_checks": [{"for": ["0%: interstitial H, 5.1 Å into the GaN from interface 2, the N face, (000-1), of GaN under Al₂O₃ (started beside N64), from the valence edge of GaN"], "about": "Plane-wave PAW DFT, with waves that fade out about a cutoff of 510 eV and end at 561, the one k-point (¼, ¼, ¼) and 0.01 eV of Gaussian smearing. The meta-GGA r²SCAN and the screened hybrid HSE06 each relaxed all the atoms, at a fixed lattice. Each cell is a periodic stack of 200 to 350 atoms or so, and a charge's images are corrected for in a model of layered dielectrics. Each charge has the lowest form that a search found near that site with the charge kept at the defect. Where a level lies outside the stack's gap, one of its charges is only metastable, and may lie several eV over a form that gives its carrier to the bands. A layer's band edges are calculated apart, in the same functional on a k-mesh, and lined up by the potential at its inner atoms. They are the bulk material's, and lack a thin layer's confinement, though a monolayer's are those of the lone sheet. A crystal's have r²SCAN's shift from spin–orbit coupling, which nothing else has, and a glass's lie in the tails of its bands. Against 10 measured levels of dangling bonds at Si and SiC under SiO₂, HSE06 was 0.58 eV off on average (28% of the gap). That failed our check, as it did no better between like cases than predicting no change. On Si its +1/0 levels were on average 0.31 eV too low (28%), and its 0/−1 levels 0.13 eV too high (12%). On SiC those of a C adatom over a second-layer C, which may not be the measured centre, were 2.01 eV too high (62%). On the hollow site, which was tried afterwards, its +1/0 level was 0.43 eV too low (13%), and its 0/−1 level 0.92 eV too high (28%). Against 46 measured levels of main-group defects in bulk crystals, placed in the middle of such stacks' channels, HSE06 gave a value for 43, and was 0.13 eV off on average (7% of the gap). That missed our marks, but beat predicting no change between like cases. Against 24 measured levels of transition metals placed likewise, HSE06 was 0.18 eV off on average (13% of the gap). That passed our check. Against 9 measured levels in insulators, which are less surely assigned, HSE06 gave a value for 7, and was 0.54 eV off on average (8% of the insulator's calculated gap), mostly too low. That missed our marks, but beat predicting no change between like cases. Against 36 measured valence offsets at insulators, HSE06 was 0.73 eV off on average (36% of their size), mostly too low. That missed our marks, but beat predicting no change between like cases. HSE06's isotropic hyperfine couplings were a median of 22% from 9 measured ones. That missed our marks, but beat predicting no change between like cases. On Al₂O₃ on GaN(0001): The disorder of so small a cell leaves a built-in field of about 0.9 V/nm in the film, in HSE06, which shifts its levels with depth. The Al₂O₃ has partly ordered, following the crystal, with its O in five planes, so it is no true glass, though its band edges are taken as the glass's."}, {"for": ["25%: interstitial H, 5.0 Å into the Al₀.₂₅Ga₀.₇₅N from interface 2, the N face, (000-1), of Al₀.₂₅Ga₀.₇₅N under Al₂O₃ (started beside N64), from the valence edge of Al₀.₂₅Ga₀.₇₅N"], "about": "Plane-wave PAW DFT, with waves that fade out about a cutoff of 510 eV and end at 561, the one k-point (¼, ¼, ¼) and 0.01 eV of Gaussian smearing. The meta-GGA r²SCAN and the screened hybrid HSE06 each relaxed all the atoms, at a fixed lattice. Each cell is a periodic stack of 200 to 350 atoms or so, and a charge's images are corrected for in a model of layered dielectrics. Each charge has the lowest form that a search found near that site with the charge kept at the defect. Where a level lies outside the stack's gap, one of its charges is only metastable, and may lie several eV over a form that gives its carrier to the bands. A layer's band edges are calculated apart, in the same functional on a k-mesh, and lined up by the potential at its inner atoms. They are the bulk material's, and lack a thin layer's confinement, though a monolayer's are those of the lone sheet. A crystal's have r²SCAN's shift from spin–orbit coupling, which nothing else has, and a glass's lie in the tails of its bands. Against 10 measured levels of dangling bonds at Si and SiC under SiO₂, HSE06 was 0.58 eV off on average (28% of the gap). That failed our check, as it did no better between like cases than predicting no change. On Si its +1/0 levels were on average 0.31 eV too low (28%), and its 0/−1 levels 0.13 eV too high (12%). On SiC those of a C adatom over a second-layer C, which may not be the measured centre, were 2.01 eV too high (62%). On the hollow site, which was tried afterwards, its +1/0 level was 0.43 eV too low (13%), and its 0/−1 level 0.92 eV too high (28%). Against 46 measured levels of main-group defects in bulk crystals, placed in the middle of such stacks' channels, HSE06 gave a value for 43, and was 0.13 eV off on average (7% of the gap). That missed our marks, but beat predicting no change between like cases. Against 24 measured levels of transition metals placed likewise, HSE06 was 0.18 eV off on average (13% of the gap). That passed our check. Against 9 measured levels in insulators, which are less surely assigned, HSE06 gave a value for 7, and was 0.54 eV off on average (8% of the insulator's calculated gap), mostly too low. That missed our marks, but beat predicting no change between like cases. Against 36 measured valence offsets at insulators, HSE06 was 0.73 eV off on average (36% of their size), mostly too low. That missed our marks, but beat predicting no change between like cases. HSE06's isotropic hyperfine couplings were a median of 22% from 9 measured ones. That missed our marks, but beat predicting no change between like cases. On Al₂O₃ on Al₀.₂₅Ga₀.₇₅N(0001): The disorder of so small a cell leaves a built-in field of about 0.6 V/nm in the film, in HSE06, which shifts its levels with depth. The Al₂O₃ has partly ordered, following the crystal, with its O in five planes, so it is no true glass, though its band edges are taken as the glass's."}], "members": [{"member": "0%: interstitial H, 5.1 Å into the GaN from interface 2, the N face, (000-1), of GaN under Al₂O₃ (started beside N64), from the valence edge of GaN", "HSE06": 3.0, "HISS": 3.13, "r²SCAN": 2.9}, {"member": "25%: interstitial H, 5.0 Å into the Al₀.₂₅Ga₀.₇₅N from interface 2, the N face, (000-1), of Al₀.₂₅Ga₀.₇₅N under Al₂O₃ (started beside N64), from the valence edge of Al₀.₂₅Ga₀.₇₅N", "HSE06": 2.97, "HISS": 3.11, "r²SCAN": 2.89}], "agreement": {"margin": 0.05, "all methods": {"on_each_member's_sign": {"agree": 2, "disagree": 0}, "on_each_pair's_order": {"agree": 0, "disagree": 0, "too_close_to_tell": 1}}, "HISS against HSE06": {"on_each_member's_sign": {"agree": 2, "disagree": 0}, "on_each_pair's_order": {"agree": 0, "disagree": 0, "too_close_to_tell": 1}, "mean_difference": 0.135, "mean_absolute_difference_as_percent_of_the_mean_size": 4.5, "mean_absolute_difference_in_changes_between_members_as_percent_of_their_mean_size": null}, "r²SCAN against HSE06": {"on_each_member's_sign": {"agree": 2, "disagree": 0}, "on_each_pair's_order": {"agree": 0, "disagree": 0, "too_close_to_tell": 1}, "mean_difference": -0.09, "mean_absolute_difference_as_percent_of_the_mean_size": 3.0, "mean_absolute_difference_in_changes_between_members_as_percent_of_their_mean_size": null}}}, {"quantity": "the formation energy of charge +1, in eV, with atoms exchanged with their elements and the Fermi level at the valence edge that each member names", "methods_and_checks": [{"for": ["0%: interstitial H, 5.4 Å into the GaN from interface 2, the N face, (000-1), of GaN under Al₂O₃ (started beside N64), from the valence edge of GaN"], "about": "Plane-wave PAW DFT, with waves that fade out about a cutoff of 510 eV and end at 561, the one k-point (¼, ¼, ¼) and 0.01 eV of Gaussian smearing. The meta-GGA r²SCAN and the screened hybrid HSE06 each relaxed all the atoms, at a fixed lattice. Each cell is a periodic stack of 200 to 350 atoms or so, and a charge's images are corrected for in a model of layered dielectrics. Each charge has the lowest form that a search found near that site with the charge kept at the defect. Where a level lies outside the stack's gap, one of its charges is only metastable, and may lie several eV over a form that gives its carrier to the bands. A layer's band edges are calculated apart, in the same functional on a k-mesh, and lined up by the potential at its inner atoms. They are the bulk material's, and lack a thin layer's confinement, though a monolayer's are those of the lone sheet. A crystal's have r²SCAN's shift from spin–orbit coupling, which nothing else has, and a glass's lie in the tails of its bands. Against 10 measured levels of dangling bonds at Si and SiC under SiO₂, HSE06 was 0.58 eV off on average (28% of the gap). That failed our check, as it did no better between like cases than predicting no change. On Si its +1/0 levels were on average 0.31 eV too low (28%), and its 0/−1 levels 0.13 eV too high (12%). On SiC those of a C adatom over a second-layer C, which may not be the measured centre, were 2.01 eV too high (62%). On the hollow site, which was tried afterwards, its +1/0 level was 0.43 eV too low (13%), and its 0/−1 level 0.92 eV too high (28%). Against 46 measured levels of main-group defects in bulk crystals, placed in the middle of such stacks' channels, HSE06 gave a value for 43, and was 0.13 eV off on average (7% of the gap). That missed our marks, but beat predicting no change between like cases. Against 24 measured levels of transition metals placed likewise, HSE06 was 0.18 eV off on average (13% of the gap). That passed our check. Against 9 measured levels in insulators, which are less surely assigned, HSE06 gave a value for 7, and was 0.54 eV off on average (8% of the insulator's calculated gap), mostly too low. That missed our marks, but beat predicting no change between like cases. Against 36 measured valence offsets at insulators, HSE06 was 0.73 eV off on average (36% of their size), mostly too low. That missed our marks, but beat predicting no change between like cases. HSE06's isotropic hyperfine couplings were a median of 22% from 9 measured ones. That missed our marks, but beat predicting no change between like cases. On Al₂O₃ on GaN(0001): The disorder of so small a cell leaves a built-in field of about 0.9 V/nm in the film, in HSE06, which shifts its levels with depth. The Al₂O₃ has partly ordered, following the crystal, with its O in five planes, so it is no true glass, though its band edges are taken as the glass's."}, {"for": ["25%: interstitial H, 5.3 Å into the Al₀.₂₅Ga₀.₇₅N from interface 2, the N face, (000-1), of Al₀.₂₅Ga₀.₇₅N under Al₂O₃ (started beside N64), from the valence edge of Al₀.₂₅Ga₀.₇₅N"], "about": "Plane-wave PAW DFT, with waves that fade out about a cutoff of 510 eV and end at 561, the one k-point (¼, ¼, ¼) and 0.01 eV of Gaussian smearing. The meta-GGA r²SCAN and the screened hybrid HSE06 each relaxed all the atoms, at a fixed lattice. Each cell is a periodic stack of 200 to 350 atoms or so, and a charge's images are corrected for in a model of layered dielectrics. Each charge has the lowest form that a search found near that site with the charge kept at the defect. Where a level lies outside the stack's gap, one of its charges is only metastable, and may lie several eV over a form that gives its carrier to the bands. A layer's band edges are calculated apart, in the same functional on a k-mesh, and lined up by the potential at its inner atoms. They are the bulk material's, and lack a thin layer's confinement, though a monolayer's are those of the lone sheet. A crystal's have r²SCAN's shift from spin–orbit coupling, which nothing else has, and a glass's lie in the tails of its bands. Against 10 measured levels of dangling bonds at Si and SiC under SiO₂, HSE06 was 0.58 eV off on average (28% of the gap). That failed our check, as it did no better between like cases than predicting no change. On Si its +1/0 levels were on average 0.31 eV too low (28%), and its 0/−1 levels 0.13 eV too high (12%). On SiC those of a C adatom over a second-layer C, which may not be the measured centre, were 2.01 eV too high (62%). On the hollow site, which was tried afterwards, its +1/0 level was 0.43 eV too low (13%), and its 0/−1 level 0.92 eV too high (28%). Against 46 measured levels of main-group defects in bulk crystals, placed in the middle of such stacks' channels, HSE06 gave a value for 43, and was 0.13 eV off on average (7% of the gap). That missed our marks, but beat predicting no change between like cases. Against 24 measured levels of transition metals placed likewise, HSE06 was 0.18 eV off on average (13% of the gap). That passed our check. Against 9 measured levels in insulators, which are less surely assigned, HSE06 gave a value for 7, and was 0.54 eV off on average (8% of the insulator's calculated gap), mostly too low. That missed our marks, but beat predicting no change between like cases. Against 36 measured valence offsets at insulators, HSE06 was 0.73 eV off on average (36% of their size), mostly too low. That missed our marks, but beat predicting no change between like cases. HSE06's isotropic hyperfine couplings were a median of 22% from 9 measured ones. That missed our marks, but beat predicting no change between like cases. On Al₂O₃ on Al₀.₂₅Ga₀.₇₅N(0001): The disorder of so small a cell leaves a built-in field of about 0.6 V/nm in the film, in HSE06, which shifts its levels with depth. The Al₂O₃ has partly ordered, following the crystal, with its O in five planes, so it is no true glass, though its band edges are taken as the glass's."}], "members": [{"member": "0%: interstitial H, 5.4 Å into the GaN from interface 2, the N face, (000-1), of GaN under Al₂O₃ (started beside N64), from the valence edge of GaN", "r²SCAN": -0.19}, {"member": "25%: interstitial H, 5.3 Å into the Al₀.₂₅Ga₀.₇₅N from interface 2, the N face, (000-1), of Al₀.₂₅Ga₀.₇₅N under Al₂O₃ (started beside N64), from the valence edge of Al₀.₂₅Ga₀.₇₅N", "HSE06": -0.93, "HISS": -1.37, "r²SCAN": -0.32}]}, {"quantity": "the level +1/0, in eV over the valence edge that each member names", "methods_and_checks": [{"for": ["0%: interstitial H, in charge +1, 5.4 Å into the GaN from interface 2, the N face, (000-1), of GaN under Al₂O₃; in charge 0, 5.1 Å into the GaN from interface 2, the N face, (000-1), of GaN under Al₂O₃ (started beside N64), from the valence edge of GaN"], "about": "Plane-wave PAW DFT, with waves that fade out about a cutoff of 510 eV and end at 561, the one k-point (¼, ¼, ¼) and 0.01 eV of Gaussian smearing. The meta-GGA r²SCAN and the screened hybrid HSE06 each relaxed all the atoms, at a fixed lattice. Each cell is a periodic stack of 200 to 350 atoms or so, and a charge's images are corrected for in a model of layered dielectrics. Each charge has the lowest form that a search found near that site with the charge kept at the defect. Where a level lies outside the stack's gap, one of its charges is only metastable, and may lie several eV over a form that gives its carrier to the bands. A layer's band edges are calculated apart, in the same functional on a k-mesh, and lined up by the potential at its inner atoms. They are the bulk material's, and lack a thin layer's confinement, though a monolayer's are those of the lone sheet. A crystal's have r²SCAN's shift from spin–orbit coupling, which nothing else has, and a glass's lie in the tails of its bands. Against 10 measured levels of dangling bonds at Si and SiC under SiO₂, HSE06 was 0.58 eV off on average (28% of the gap). That failed our check, as it did no better between like cases than predicting no change. On Si its +1/0 levels were on average 0.31 eV too low (28%), and its 0/−1 levels 0.13 eV too high (12%). On SiC those of a C adatom over a second-layer C, which may not be the measured centre, were 2.01 eV too high (62%). On the hollow site, which was tried afterwards, its +1/0 level was 0.43 eV too low (13%), and its 0/−1 level 0.92 eV too high (28%). Against 46 measured levels of main-group defects in bulk crystals, placed in the middle of such stacks' channels, HSE06 gave a value for 43, and was 0.13 eV off on average (7% of the gap). That missed our marks, but beat predicting no change between like cases. Against 24 measured levels of transition metals placed likewise, HSE06 was 0.18 eV off on average (13% of the gap). That passed our check. Against 9 measured levels in insulators, which are less surely assigned, HSE06 gave a value for 7, and was 0.54 eV off on average (8% of the insulator's calculated gap), mostly too low. That missed our marks, but beat predicting no change between like cases. Against 36 measured valence offsets at insulators, HSE06 was 0.73 eV off on average (36% of their size), mostly too low. That missed our marks, but beat predicting no change between like cases. HSE06's isotropic hyperfine couplings were a median of 22% from 9 measured ones. That missed our marks, but beat predicting no change between like cases. On Al₂O₃ on GaN(0001): The disorder of so small a cell leaves a built-in field of about 0.9 V/nm in the film, in HSE06, which shifts its levels with depth. The Al₂O₃ has partly ordered, following the crystal, with its O in five planes, so it is no true glass, though its band edges are taken as the glass's."}, {"for": ["25%: interstitial H, in charge +1, 5.3 Å into the Al₀.₂₅Ga₀.₇₅N from interface 2, the N face, (000-1), of Al₀.₂₅Ga₀.₇₅N under Al₂O₃; in charge 0, 5.0 Å into the Al₀.₂₅Ga₀.₇₅N from interface 2, the N face, (000-1), of Al₀.₂₅Ga₀.₇₅N under Al₂O₃ (started beside N64), from the valence edge of Al₀.₂₅Ga₀.₇₅N"], "about": "Plane-wave PAW DFT, with waves that fade out about a cutoff of 510 eV and end at 561, the one k-point (¼, ¼, ¼) and 0.01 eV of Gaussian smearing. The meta-GGA r²SCAN and the screened hybrid HSE06 each relaxed all the atoms, at a fixed lattice. Each cell is a periodic stack of 200 to 350 atoms or so, and a charge's images are corrected for in a model of layered dielectrics. Each charge has the lowest form that a search found near that site with the charge kept at the defect. Where a level lies outside the stack's gap, one of its charges is only metastable, and may lie several eV over a form that gives its carrier to the bands. A layer's band edges are calculated apart, in the same functional on a k-mesh, and lined up by the potential at its inner atoms. They are the bulk material's, and lack a thin layer's confinement, though a monolayer's are those of the lone sheet. A crystal's have r²SCAN's shift from spin–orbit coupling, which nothing else has, and a glass's lie in the tails of its bands. Against 10 measured levels of dangling bonds at Si and SiC under SiO₂, HSE06 was 0.58 eV off on average (28% of the gap). That failed our check, as it did no better between like cases than predicting no change. On Si its +1/0 levels were on average 0.31 eV too low (28%), and its 0/−1 levels 0.13 eV too high (12%). On SiC those of a C adatom over a second-layer C, which may not be the measured centre, were 2.01 eV too high (62%). On the hollow site, which was tried afterwards, its +1/0 level was 0.43 eV too low (13%), and its 0/−1 level 0.92 eV too high (28%). Against 46 measured levels of main-group defects in bulk crystals, placed in the middle of such stacks' channels, HSE06 gave a value for 43, and was 0.13 eV off on average (7% of the gap). That missed our marks, but beat predicting no change between like cases. Against 24 measured levels of transition metals placed likewise, HSE06 was 0.18 eV off on average (13% of the gap). That passed our check. Against 9 measured levels in insulators, which are less surely assigned, HSE06 gave a value for 7, and was 0.54 eV off on average (8% of the insulator's calculated gap), mostly too low. That missed our marks, but beat predicting no change between like cases. Against 36 measured valence offsets at insulators, HSE06 was 0.73 eV off on average (36% of their size), mostly too low. That missed our marks, but beat predicting no change between like cases. HSE06's isotropic hyperfine couplings were a median of 22% from 9 measured ones. That missed our marks, but beat predicting no change between like cases. On Al₂O₃ on Al₀.₂₅Ga₀.₇₅N(0001): The disorder of so small a cell leaves a built-in field of about 0.6 V/nm in the film, in HSE06, which shifts its levels with depth. The Al₂O₃ has partly ordered, following the crystal, with its O in five planes, so it is no true glass, though its band edges are taken as the glass's."}], "members": [{"member": "0%: interstitial H, in charge +1, 5.4 Å into the GaN from interface 2, the N face, (000-1), of GaN under Al₂O₃; in charge 0, 5.1 Å into the GaN from interface 2, the N face, (000-1), of GaN under Al₂O₃ (started beside N64), from the valence edge of GaN", "note": "In HSE06 these two charges are never the lowest together.", "HSE06": 3.79, "HISS": 4.31, "TASK": 3.44, "r²SCAN": 3.09}, {"member": "25%: interstitial H, in charge +1, 5.3 Å into the Al₀.₂₅Ga₀.₇₅N from interface 2, the N face, (000-1), of Al₀.₂₅Ga₀.₇₅N under Al₂O₃; in charge 0, 5.0 Å into the Al₀.₂₅Ga₀.₇₅N from interface 2, the N face, (000-1), of Al₀.₂₅Ga₀.₇₅N under Al₂O₃ (started beside N64), from the valence edge of Al₀.₂₅Ga₀.₇₅N", "note": "In HSE06 these two charges are never the lowest together.", "HSE06": 3.9, "HISS": 4.47, "TASK": 3.53, "r²SCAN": 3.21}], "agreement": {"margin": 0.05, "HISS against HSE06": {"on_each_member's_sign": {"agree": 2, "disagree": 0}, "on_each_pair's_order": {"agree": 1, "disagree": 0}, "mean_difference": 0.545, "mean_absolute_difference_as_percent_of_the_mean_size": 14.2, "mean_absolute_difference_in_changes_between_members_as_percent_of_their_mean_size": 45.5}, "TASK against HSE06": {"on_each_member's_sign": {"agree": 2, "disagree": 0}, "on_each_pair's_order": {"agree": 1, "disagree": 0}, "mean_difference": -0.36, "mean_absolute_difference_as_percent_of_the_mean_size": 9.4, "mean_absolute_difference_in_changes_between_members_as_percent_of_their_mean_size": 18.2}, "r²SCAN against HSE06": {"on_each_member's_sign": {"agree": 2, "disagree": 0}, "on_each_pair's_order": {"agree": 1, "disagree": 0}, "mean_difference": -0.695, "mean_absolute_difference_as_percent_of_the_mean_size": 18.1, "mean_absolute_difference_in_changes_between_members_as_percent_of_their_mean_size": 9.1}}}, {"quantity": "the level +1/−1, in eV over the valence edge that each member names", "methods_and_checks": [{"for": ["0%: interstitial H, in charge +1, 5.4 Å into the GaN from interface 2, the N face, (000-1), of GaN under Al₂O₃; in charge −1, 4.9 Å into the GaN from interface 2, the N face, (000-1), of GaN under Al₂O₃ (started beside N64), from the valence edge of GaN"], "about": "Plane-wave PAW DFT, with waves that fade out about a cutoff of 510 eV and end at 561, the one k-point (¼, ¼, ¼) and 0.01 eV of Gaussian smearing. The meta-GGA r²SCAN and the screened hybrid HSE06 each relaxed all the atoms, at a fixed lattice. Each cell is a periodic stack of 200 to 350 atoms or so, and a charge's images are corrected for in a model of layered dielectrics. Each charge has the lowest form that a search found near that site with the charge kept at the defect. Where a level lies outside the stack's gap, one of its charges is only metastable, and may lie several eV over a form that gives its carrier to the bands. A layer's band edges are calculated apart, in the same functional on a k-mesh, and lined up by the potential at its inner atoms. They are the bulk material's, and lack a thin layer's confinement, though a monolayer's are those of the lone sheet. A crystal's have r²SCAN's shift from spin–orbit coupling, which nothing else has, and a glass's lie in the tails of its bands. Against 10 measured levels of dangling bonds at Si and SiC under SiO₂, HSE06 was 0.58 eV off on average (28% of the gap). That failed our check, as it did no better between like cases than predicting no change. On Si its +1/0 levels were on average 0.31 eV too low (28%), and its 0/−1 levels 0.13 eV too high (12%). On SiC those of a C adatom over a second-layer C, which may not be the measured centre, were 2.01 eV too high (62%). On the hollow site, which was tried afterwards, its +1/0 level was 0.43 eV too low (13%), and its 0/−1 level 0.92 eV too high (28%). Against 46 measured levels of main-group defects in bulk crystals, placed in the middle of such stacks' channels, HSE06 gave a value for 43, and was 0.13 eV off on average (7% of the gap). That missed our marks, but beat predicting no change between like cases. Against 24 measured levels of transition metals placed likewise, HSE06 was 0.18 eV off on average (13% of the gap). That passed our check. Against 9 measured levels in insulators, which are less surely assigned, HSE06 gave a value for 7, and was 0.54 eV off on average (8% of the insulator's calculated gap), mostly too low. That missed our marks, but beat predicting no change between like cases. Against 36 measured valence offsets at insulators, HSE06 was 0.73 eV off on average (36% of their size), mostly too low. That missed our marks, but beat predicting no change between like cases. HSE06's isotropic hyperfine couplings were a median of 22% from 9 measured ones. That missed our marks, but beat predicting no change between like cases. On Al₂O₃ on GaN(0001): The disorder of so small a cell leaves a built-in field of about 0.9 V/nm in the film, in HSE06, which shifts its levels with depth. The Al₂O₃ has partly ordered, following the crystal, with its O in five planes, so it is no true glass, though its band edges are taken as the glass's."}, {"for": ["25%: interstitial H, in charge +1, 5.3 Å into the Al₀.₂₅Ga₀.₇₅N from interface 2, the N face, (000-1), of Al₀.₂₅Ga₀.₇₅N under Al₂O₃; in charge −1, 4.8 Å into the Al₀.₂₅Ga₀.₇₅N from interface 2, the N face, (000-1), of Al₀.₂₅Ga₀.₇₅N under Al₂O₃ (started beside N64), from the valence edge of Al₀.₂₅Ga₀.₇₅N"], "about": "Plane-wave PAW DFT, with waves that fade out about a cutoff of 510 eV and end at 561, the one k-point (¼, ¼, ¼) and 0.01 eV of Gaussian smearing. The meta-GGA r²SCAN and the screened hybrid HSE06 each relaxed all the atoms, at a fixed lattice. Each cell is a periodic stack of 200 to 350 atoms or so, and a charge's images are corrected for in a model of layered dielectrics. Each charge has the lowest form that a search found near that site with the charge kept at the defect. Where a level lies outside the stack's gap, one of its charges is only metastable, and may lie several eV over a form that gives its carrier to the bands. A layer's band edges are calculated apart, in the same functional on a k-mesh, and lined up by the potential at its inner atoms. They are the bulk material's, and lack a thin layer's confinement, though a monolayer's are those of the lone sheet. A crystal's have r²SCAN's shift from spin–orbit coupling, which nothing else has, and a glass's lie in the tails of its bands. Against 10 measured levels of dangling bonds at Si and SiC under SiO₂, HSE06 was 0.58 eV off on average (28% of the gap). That failed our check, as it did no better between like cases than predicting no change. On Si its +1/0 levels were on average 0.31 eV too low (28%), and its 0/−1 levels 0.13 eV too high (12%). On SiC those of a C adatom over a second-layer C, which may not be the measured centre, were 2.01 eV too high (62%). On the hollow site, which was tried afterwards, its +1/0 level was 0.43 eV too low (13%), and its 0/−1 level 0.92 eV too high (28%). Against 46 measured levels of main-group defects in bulk crystals, placed in the middle of such stacks' channels, HSE06 gave a value for 43, and was 0.13 eV off on average (7% of the gap). That missed our marks, but beat predicting no change between like cases. Against 24 measured levels of transition metals placed likewise, HSE06 was 0.18 eV off on average (13% of the gap). That passed our check. Against 9 measured levels in insulators, which are less surely assigned, HSE06 gave a value for 7, and was 0.54 eV off on average (8% of the insulator's calculated gap), mostly too low. That missed our marks, but beat predicting no change between like cases. Against 36 measured valence offsets at insulators, HSE06 was 0.73 eV off on average (36% of their size), mostly too low. That missed our marks, but beat predicting no change between like cases. HSE06's isotropic hyperfine couplings were a median of 22% from 9 measured ones. That missed our marks, but beat predicting no change between like cases. On Al₂O₃ on Al₀.₂₅Ga₀.₇₅N(0001): The disorder of so small a cell leaves a built-in field of about 0.6 V/nm in the film, in HSE06, which shifts its levels with depth. The Al₂O₃ has partly ordered, following the crystal, with its O in five planes, so it is no true glass, though its band edges are taken as the glass's."}], "members": [{"member": "0%: interstitial H, in charge +1, 5.4 Å into the GaN from interface 2, the N face, (000-1), of GaN under Al₂O₃; in charge −1, 4.9 Å into the GaN from interface 2, the N face, (000-1), of GaN under Al₂O₃ (started beside N64), from the valence edge of GaN", "HSE06": 2.87, "HISS": 3.32, "TASK": 2.42, "r²SCAN": 2.25}, {"member": "25%: interstitial H, in charge +1, 5.3 Å into the Al₀.₂₅Ga₀.₇₅N from interface 2, the N face, (000-1), of Al₀.₂₅Ga₀.₇₅N under Al₂O₃; in charge −1, 4.8 Å into the Al₀.₂₅Ga₀.₇₅N from interface 2, the N face, (000-1), of Al₀.₂₅Ga₀.₇₅N under Al₂O₃ (started beside N64), from the valence edge of Al₀.₂₅Ga₀.₇₅N", "HSE06": 2.99, "HISS": 3.48, "TASK": 2.54, "r²SCAN": 2.38}], "agreement": {"margin": 0.05, "HISS against HSE06": {"on_each_member's_sign": {"agree": 2, "disagree": 0}, "on_each_pair's_order": {"agree": 1, "disagree": 0}, "mean_difference": 0.47, "mean_absolute_difference_as_percent_of_the_mean_size": 16.0, "mean_absolute_difference_in_changes_between_members_as_percent_of_their_mean_size": 33.3}, "TASK against HSE06": {"on_each_member's_sign": {"agree": 2, "disagree": 0}, "on_each_pair's_order": {"agree": 1, "disagree": 0}, "mean_difference": -0.45, "mean_absolute_difference_as_percent_of_the_mean_size": 15.4, "mean_absolute_difference_in_changes_between_members_as_percent_of_their_mean_size": 0.0}, "r²SCAN against HSE06": {"on_each_member's_sign": {"agree": 2, "disagree": 0}, "on_each_pair's_order": {"agree": 1, "disagree": 0}, "mean_difference": -0.615, "mean_absolute_difference_as_percent_of_the_mean_size": 21.0, "mean_absolute_difference_in_changes_between_members_as_percent_of_their_mean_size": 8.3}}}, {"quantity": "the level 0/−1, in eV over the valence edge that each member names", "methods_and_checks": [{"for": ["0%: interstitial H, in charge 0, 5.1 Å into the GaN from interface 2, the N face, (000-1), of GaN under Al₂O₃; in charge −1, 4.9 Å into the GaN from interface 2, the N face, (000-1), of GaN under Al₂O₃ (started beside N64), from the valence edge of GaN"], "about": "Plane-wave PAW DFT, with waves that fade out about a cutoff of 510 eV and end at 561, the one k-point (¼, ¼, ¼) and 0.01 eV of Gaussian smearing. The meta-GGA r²SCAN and the screened hybrid HSE06 each relaxed all the atoms, at a fixed lattice. Each cell is a periodic stack of 200 to 350 atoms or so, and a charge's images are corrected for in a model of layered dielectrics. Each charge has the lowest form that a search found near that site with the charge kept at the defect. Where a level lies outside the stack's gap, one of its charges is only metastable, and may lie several eV over a form that gives its carrier to the bands. A layer's band edges are calculated apart, in the same functional on a k-mesh, and lined up by the potential at its inner atoms. They are the bulk material's, and lack a thin layer's confinement, though a monolayer's are those of the lone sheet. A crystal's have r²SCAN's shift from spin–orbit coupling, which nothing else has, and a glass's lie in the tails of its bands. Against 10 measured levels of dangling bonds at Si and SiC under SiO₂, HSE06 was 0.58 eV off on average (28% of the gap). That failed our check, as it did no better between like cases than predicting no change. On Si its +1/0 levels were on average 0.31 eV too low (28%), and its 0/−1 levels 0.13 eV too high (12%). On SiC those of a C adatom over a second-layer C, which may not be the measured centre, were 2.01 eV too high (62%). On the hollow site, which was tried afterwards, its +1/0 level was 0.43 eV too low (13%), and its 0/−1 level 0.92 eV too high (28%). Against 46 measured levels of main-group defects in bulk crystals, placed in the middle of such stacks' channels, HSE06 gave a value for 43, and was 0.13 eV off on average (7% of the gap). That missed our marks, but beat predicting no change between like cases. Against 24 measured levels of transition metals placed likewise, HSE06 was 0.18 eV off on average (13% of the gap). That passed our check. Against 9 measured levels in insulators, which are less surely assigned, HSE06 gave a value for 7, and was 0.54 eV off on average (8% of the insulator's calculated gap), mostly too low. That missed our marks, but beat predicting no change between like cases. Against 36 measured valence offsets at insulators, HSE06 was 0.73 eV off on average (36% of their size), mostly too low. That missed our marks, but beat predicting no change between like cases. HSE06's isotropic hyperfine couplings were a median of 22% from 9 measured ones. That missed our marks, but beat predicting no change between like cases. On Al₂O₃ on GaN(0001): The disorder of so small a cell leaves a built-in field of about 0.9 V/nm in the film, in HSE06, which shifts its levels with depth. The Al₂O₃ has partly ordered, following the crystal, with its O in five planes, so it is no true glass, though its band edges are taken as the glass's."}, {"for": ["25%: interstitial H, in charge 0, 5.0 Å into the Al₀.₂₅Ga₀.₇₅N from interface 2, the N face, (000-1), of Al₀.₂₅Ga₀.₇₅N under Al₂O₃; in charge −1, 4.8 Å into the Al₀.₂₅Ga₀.₇₅N from interface 2, the N face, (000-1), of Al₀.₂₅Ga₀.₇₅N under Al₂O₃ (started beside N64), from the valence edge of Al₀.₂₅Ga₀.₇₅N"], "about": "Plane-wave PAW DFT, with waves that fade out about a cutoff of 510 eV and end at 561, the one k-point (¼, ¼, ¼) and 0.01 eV of Gaussian smearing. The meta-GGA r²SCAN and the screened hybrid HSE06 each relaxed all the atoms, at a fixed lattice. Each cell is a periodic stack of 200 to 350 atoms or so, and a charge's images are corrected for in a model of layered dielectrics. Each charge has the lowest form that a search found near that site with the charge kept at the defect. Where a level lies outside the stack's gap, one of its charges is only metastable, and may lie several eV over a form that gives its carrier to the bands. A layer's band edges are calculated apart, in the same functional on a k-mesh, and lined up by the potential at its inner atoms. They are the bulk material's, and lack a thin layer's confinement, though a monolayer's are those of the lone sheet. A crystal's have r²SCAN's shift from spin–orbit coupling, which nothing else has, and a glass's lie in the tails of its bands. Against 10 measured levels of dangling bonds at Si and SiC under SiO₂, HSE06 was 0.58 eV off on average (28% of the gap). That failed our check, as it did no better between like cases than predicting no change. On Si its +1/0 levels were on average 0.31 eV too low (28%), and its 0/−1 levels 0.13 eV too high (12%). On SiC those of a C adatom over a second-layer C, which may not be the measured centre, were 2.01 eV too high (62%). On the hollow site, which was tried afterwards, its +1/0 level was 0.43 eV too low (13%), and its 0/−1 level 0.92 eV too high (28%). Against 46 measured levels of main-group defects in bulk crystals, placed in the middle of such stacks' channels, HSE06 gave a value for 43, and was 0.13 eV off on average (7% of the gap). That missed our marks, but beat predicting no change between like cases. Against 24 measured levels of transition metals placed likewise, HSE06 was 0.18 eV off on average (13% of the gap). That passed our check. Against 9 measured levels in insulators, which are less surely assigned, HSE06 gave a value for 7, and was 0.54 eV off on average (8% of the insulator's calculated gap), mostly too low. That missed our marks, but beat predicting no change between like cases. Against 36 measured valence offsets at insulators, HSE06 was 0.73 eV off on average (36% of their size), mostly too low. That missed our marks, but beat predicting no change between like cases. HSE06's isotropic hyperfine couplings were a median of 22% from 9 measured ones. That missed our marks, but beat predicting no change between like cases. On Al₂O₃ on Al₀.₂₅Ga₀.₇₅N(0001): The disorder of so small a cell leaves a built-in field of about 0.6 V/nm in the film, in HSE06, which shifts its levels with depth. The Al₂O₃ has partly ordered, following the crystal, with its O in five planes, so it is no true glass, though its band edges are taken as the glass's."}], "members": [{"member": "0%: interstitial H, in charge 0, 5.1 Å into the GaN from interface 2, the N face, (000-1), of GaN under Al₂O₃; in charge −1, 4.9 Å into the GaN from interface 2, the N face, (000-1), of GaN under Al₂O₃ (started beside N64), from the valence edge of GaN", "note": "In HSE06 these two charges are never the lowest together.", "HSE06": 1.94, "HISS": 2.34, "TASK": 1.4, "r²SCAN": 1.41}, {"member": "25%: interstitial H, in charge 0, 5.0 Å into the Al₀.₂₅Ga₀.₇₅N from interface 2, the N face, (000-1), of Al₀.₂₅Ga₀.₇₅N under Al₂O₃; in charge −1, 4.8 Å into the Al₀.₂₅Ga₀.₇₅N from interface 2, the N face, (000-1), of Al₀.₂₅Ga₀.₇₅N under Al₂O₃ (started beside N64), from the valence edge of Al₀.₂₅Ga₀.₇₅N", "note": "In HSE06 these two charges are never the lowest together.", "HSE06": 2.07, "HISS": 2.48, "TASK": 1.54, "r²SCAN": 1.55}], "agreement": {"margin": 0.05, "HISS against HSE06": {"on_each_member's_sign": {"agree": 2, "disagree": 0}, "on_each_pair's_order": {"agree": 1, "disagree": 0}, "mean_difference": 0.405, "mean_absolute_difference_as_percent_of_the_mean_size": 20.2, "mean_absolute_difference_in_changes_between_members_as_percent_of_their_mean_size": 7.7}, "TASK against HSE06": {"on_each_member's_sign": {"agree": 2, "disagree": 0}, "on_each_pair's_order": {"agree": 1, "disagree": 0}, "mean_difference": -0.535, "mean_absolute_difference_as_percent_of_the_mean_size": 26.7, "mean_absolute_difference_in_changes_between_members_as_percent_of_their_mean_size": 7.7}, "r²SCAN against HSE06": {"on_each_member's_sign": {"agree": 2, "disagree": 0}, "on_each_pair's_order": {"agree": 1, "disagree": 0}, "mean_difference": -0.525, "mean_absolute_difference_as_percent_of_the_mean_size": 26.2, "mean_absolute_difference_in_changes_between_members_as_percent_of_their_mean_size": 7.7}}}]}